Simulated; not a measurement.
{"formula": "TmMnGe", "space_group": "P-62m", "property": "surface energy and work function", "of": {"face": "(0 0 0 1)", "terminations": ["Tm3Ge, with Mn3Ge2 at 2.05 Å beneath it as cut", "Mn3Ge2, with Tm3Ge at 2.05 Å beneath it as cut"]}, "method": {"name": "r²SCAN on a slab", "program": "our DFT code", "known_error": "In our r²SCAN tests on four faces of Fe and Ni, work functions were 0.25 to 1.0 eV too low, and Fe's mean surface energy matched measurement; other magnets' are untested."}, "notes": ["The slab was started in the crystal's magnetic order, and no other was tried at the face.", "The surface stress is rough: in our test on one face of a metal, it went from 0.8 to 1.9 N/m with the mesh and the thickness.", "The moments are sizes, for each element's outermost atoms, however deep those lie. Each is within a sphere whose radius is about 0.4 of its atom's shortest bond, so a change in that bond at the face changes the value by that alone.", "The slab's two sides differ, so its energy and stress are their means, and any pair of numbers is in the order of the terminations.", "The slab is bare and stoichiometric. A learned potential (PET-OMat) chose its cut and starting positions, from which r²SCAN relaxed it, with its middle held. A reconstruction may have been missed, and no other thickness was tried.", "The remaining notes are on the crystal's structure and ground state.", "A real form can lie above another if it is made at high pressure or temperature. DFT can also misrank two forms, as r²SCAN puts rutile above anatase, and hcp Co above bcc.", "Tm is calculated as trivalent, with its 4f electrons held in the core, so their moment and levels are left out. Its PAW file is pslibrary's, regenerated with an added f projector that was set by agreement with VASP.", "r²SCAN can give a metal moments that are too large, or that the real one lacks, and can choose the wrong order.", "r²SCAN's large moments on Mn made several metals' volumes over 5% too large in our tests."], "caution": "The crystal's structure or ground state is in some doubt; see the notes after the results.", "values": {"mean_surface_energy_J_per_m2": 1.62, "work_function_eV": [3.51, 4.4], "mean_tensile_surface_stress_averaged_over_directions_N_per_m": 1.3, "outer_atoms_move_out_from_slab_middle_A": [{"Tm": -0.05, "Ge": 0.0}, {"Mn": {"least": 0.0, "greatest": 0.12}, "Ge": 0.0}], "moment_within_spheres_of_topmost_atoms_μB": [{"Mn": 3.67}, {"Mn": 4.09}], "their_moment_within_spheres_in_the_crystal_μB": [{"Mn": 3.72}, {"Mn": 3.72}]}, "structure": {"cell": {"a": 6.958, "c": 4.096}, "sites": [["Tm", "3f", 0.416, 0, 0], ["Mn", "3g", 0.7626, 0, 0.5], ["Ge", "1a", 0, 0, 0], ["Ge", "2d", "1/3", "2/3", 0.5]], "relaxed_in": "r²SCAN", "starting_structure": "a measured one from the Crystallography Open Database", "slab": {"atoms": 54, "thickness_A": 12.3, "surface_cell": {"a": 6.98, "b": 12.01, "gamma": 88.4}}}, "ground_state": {"method": "r²SCAN", "program": "our DFT code", "energy_above_hull_meV_per_atom": 13, "magnetic_order_without_4f_moments": "antiferromagnetic"}, "notes_on_the_results": {"notes": ["The cut breaks 21.5 Tm–Mn (3.14 to 3.29 Å), 14.3 Tm–Ge (2.91 to 2.94 Å) and 7.2 Mn–Ge (2.61 to 2.66 Å) bonds per nm², for the two new faces together.", "The remaining notes are on the crystal's structure and ground state.", "The crystal lies 13 meV per atom above another structure of this formula, a measured one (COD 1533959) in space group Pnma.", "In its magnetic order, a distortion strains the crystal by up to 1.4% and shifts atoms by up to 0.04 Å, which is averaged out in the structure that is given."]}, "run_times": {"this_property": ["The learned potential PET-OMat, first guess at the structure, which DFT may not use (18 atoms): 6 s on 4 vCPUs (AMD EPYC).", "The learned potential PET-OMat, screening and relaxations of candidate slabs, 4 runs (at most 96 atoms): from 23 s (1 face) to 2.3 min (9 faces) on 16 vCPUs, summing to 4.7 min.", "Our DFT code, r²SCAN relaxation in a fixed cell, 4 runs (spin-polarised, cell with vacuum): from 38 s (18 atoms, 54 k-points, 5 steps) to 14 min (54 atoms, 18 k-points, 7 steps) on 16 vCPUs, summing to 23 min.", "Our DFT code, r²SCAN single point, 7 runs (spin-polarised): from 64 s (18 atoms, 112 k-points, cell with vacuum) to 11 min (54 atoms, 40 k-points, cell with vacuum) on 16 vCPUs, summing to 34 min.", "Together these used 16 vCPU-hours.", "These runs were for 4 cuts of its faces together."]}}